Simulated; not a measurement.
{"formula": "SmOF", "space_group": "R-3m", "property": "Seebeck coefficient against doping and temperature", "of": {"carriers": "holes"}, "method": {"name": "Boltzmann equation at a constant relaxation time, on HSE06's bands without spin–orbit coupling, as our own script fitted them to its levels and r²SCAN's", "program": "Our DFT code and BoltzTraP2 26.3.1", "known_error": "In our only tests with gaps over 1 eV in r²SCAN, on three oxides and TiCoSb, whose gaps reach 2.2 eV, it fell short of all 14 measured coefficients, typically by a third. Those tests were with spin–orbit coupling."}, "notes": ["BoltzTraP2 interpolated the bands from 113 k-points that symmetry leaves distinct, and misses further points near the edges by about 1 meV.", "Each mass is that of one parabolic band with as many holes and the same conductivity or Seebeck coefficient.", "While one sign of carrier conducts, the coefficient depends on how the relaxation time changes with energy, and not on its length. The second set of values has scattering in proportion to the density of states, which in doped crystals missed measurements by more, nearly always falling short, and sometimes had the wrong sign.", "Doping only moves the Fermi level in the static crystal's bands, which is crude at 10²¹ per cm³. Phonon drag and polarons are left out, and whether the crystal can be so doped or so heated isn't calculated.", "The remaining notes are on the crystal's structure and ground state.", "Sm is calculated as trivalent, with its 4f electrons held in the core, so their moment and levels are left out. Its PAW file is pslibrary's, regenerated with an added f projector that was set by agreement with VASP.", "Sm's empty 4f level may really lie below the conduction band, and narrow the gap.", "The gap in r²SCAN is usually too narrow, unless a real 4f level lies inside it."], "caution": "Some of these results are doubtful; see the notes after them.", "values": {"net_doping_per_cm3": [1e+18, 1e+19, 1e+20, 1e+21], "seebeck_coefficient_microvolt_per_K": {"300 K": [712, 514, 315, 121], "600 K": [770, 572, 373, 176], "900 K": [802, 604, 405, 207]}, "seebeck_coefficient_with_scattering_by_density_of_states_microvolt_per_K": {"300 K": [705, 507, 309, 115], "600 K": [758, 560, 361, 161], "900 K": [783, 585, 386, 185]}, "seebeck_coefficient_by_axis_microvolt_per_K": {"a": {"300 K": [712, 514, 315, 121], "600 K": [770, 571, 373, 175], "900 K": [801, 602, 404, 205]}, "c": {"300 K": [727, 530, 333, 148], "600 K": [954, 756, 560, 383], "900 K": [1011, 814, 615, 410]}}, "conductivity_over_relaxation_time_1e18_per_ohm_m_s": {"300 K": [0.011, 0.11, 1.1, 11], "600 K": [0.011, 0.11, 1.1, 10], "900 K": [0.0094, 0.094, 0.94, 9.0]}, "conductivity_over_relaxation_time_by_axis_1e18_per_ohm_m_s": {"a": {"300 K": [0.017, 0.17, 1.7, 17], "600 K": [0.016, 0.16, 1.6, 15], "900 K": [0.014, 0.14, 1.4, 13]}, "c": {"300 K": [4.5e-05, 0.00045, 0.0045, 0.047], "600 K": [8e-05, 0.0008, 0.0082, 0.1], "900 K": [0.00019, 0.0019, 0.019, 0.23]}}, "fermi_level_below_the_valence_band_top_eV": {"300 K": [-0.16, -0.1, -0.04, 0.04], "600 K": [-0.36, -0.24, -0.12, 0.02], "900 K": [-0.58, -0.4, -0.22, -0.03]}, "conductivity_mass_in_electron_masses": {"300 K": [2.5, 2.5, 2.5, 2.5], "600 K": [2.6, 2.6, 2.6, 2.7], "900 K": [3.0, 3.0, 3.0, 3.1]}, "seebeck_mass_in_electron_masses": {"300 K": [5.4, 5.4, 5.3, 4.6], "600 K": [4.3, 4.3, 4.2, 3.9], "900 K": [3.6, 3.6, 3.6, 3.4]}, "highest_power_factor_over_relaxation_time_1e10_W_per_m_K2_s": {"300 K": 18, "600 K": 32, "900 K": 38}, "doping_at_that_power_factor_per_cm3": {"300 K": 5e+20, "600 K": 1e+21, "900 K": 1e+21}, "seebeck_coefficient_at_that_power_factor_microvolt_per_K": {"300 K": 171, "600 K": 176, "900 K": 207}, "gap_of_these_bands_eV": 6.24}, "structure": {"cell": {"a": 3.898, "c": 19.401}, "sites": [["Sm", "6c", 0, 0, 0.2419], ["O", "6c", 0, 0, 0.1215], ["F", "6c", 0, 0, 0.3697]], "relaxed_in": "r²SCAN", "starting_structure": "a calculated one from the Materials Project"}, "ground_state": {"method": "r²SCAN", "program": "our DFT code", "energy_above_hull_meV_per_atom": 0, "magnetic_order_without_4f_moments": "none"}, "notes_on_the_results": {"notes": ["The bands are r²SCAN's, corrected by a fit to HSE06's own levels at 58 k-points. Near the edges the fit misses a point that is left out of it by about 2 meV, on average.", "The bands have a gap of 6.24 eV, against a gap of 5.15 eV in r²SCAN. The 4f electrons of Sm are held in the core. That leaves out their moments, which would scatter the carriers, and their levels, which may lie in the gap and trap them.", "Within 0.3 eV of their top, the valence bands have maxima at a point near k = (0.33, 0.33, 0) (2 valleys) and at Γ (one valley, 0.27 eV lower). Here k is in the reciprocal axes of the conventional cell. Valleys with a barrier of under 15 meV between them count as one.", "These bands leave out spin–orbit coupling, which our DFT code can't give with the PAW files that we made to hold 4f in the core. It would change the coefficient wherever it splits or moves a band's edge. In VASP's r²SCAN, the bands have a gap of 5.10 eV with it, and a gap of 5.12 eV without.", "The values without an axis are for grains of all orientations side by side. It can conduct under 5% as well along c as it does at best, so the coefficient there is of little use.", "The highest power factor is sought among the dopings of 10¹⁷ to 10²¹ per cm³ that give the coefficient the carriers' own sign, and leave the Fermi level within 0.5 eV of the gap. At 600 and 900 K it is still rising at one of those limits."]}, "run_times": {"this_property": ["Our DFT code, r²SCAN single point with band energies, 3 runs (6 atoms, 108 k-points): from 5 s (bands at 10 k-points) to 7 s (bands at 79 k-points) on 4 vCPUs (AMD EPYC), summing to 18 s.", "Gaussian-process model of a hybrid's correction to the bands, 3 runs: 1 to 2 s each on 4 vCPUs (AMD EPYC), summing to 4 s.", "Our DFT code, HSE06 single point with band energies, 2 runs (6 atoms, 64 k-points, light settings): 72 s (bands at 20 k-points) and 98 s (bands at 28 k-points) on 16 vCPUs (AMD EPYC).", "BoltzTraP2, band interpolation and Boltzmann transport (6 atoms, 4 bands, 113 irreducible k-points): 6 s on 4 vCPUs (AMD EPYC).", "BoltzTraP2, band interpolation and search for valleys (6 atoms, 4 bands, 113 irreducible k-points): 3 s on 4 vCPUs (AMD EPYC).", "Together these used 47 vCPU-minutes."]}}